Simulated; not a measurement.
{"formula": "MgCdSe2", "space_group": "R3m", "property": "electric field gradients and quadrupole couplings", "method": {"name": "r²SCAN+rVV10", "program": "dft", "known_error": "In our tests on 74 crystals, 83 quadrupole couplings of various elements lay typically 10% from the measured ones, and within 25% four times in five, though small ones can be far off."}, "notes": ["The gradients are for atoms at rest. Vzz is the tensor's principal value of largest size. A coupling is the size of eQVzz/h, for the isotope's tabulated quadrupole moment Q (Stone, IAEA, INDC(NDS)-0833, 2021). A site's number counts its element's sites in the structure's order.", "The remaining notes are on the crystal's structure and ground state.", "The gap in r²SCAN+rVV10 is typically 20 to 30% too narrow, by our tests."], "structure": {"cell": {"a": 4.256, "c": 20.802}, "sites": [["Mg", "3a", 0, 0, 0], ["Cd", "3a", 0, 0, 0.4979], ["Se", "3a", 0, 0, 0.3709], ["Se", "3a", 0, 0, 0.8768]], "relaxed_in": "r²SCAN+rVV10", "starting_structure": "a calculated one from the Alexandria database"}, "values": {"sites": {"Mg": {"Vzz_1e21_V_per_m2": 0.083, "asymmetry": 0.0, "Vzz_axis": "along c (towards a neighbouring Se)", "isotope": "25Mg", "quadrupole_coupling_size_MHz": 0.399, "highest_NQR_line_MHz": 0.12}, "Cd": {"Vzz_1e21_V_per_m2": -0.34, "asymmetry": 0.0}, "Se1": {"Vzz_1e21_V_per_m2": 6.5, "asymmetry": 0.0}, "Se2": {"Vzz_1e21_V_per_m2": -5.63, "asymmetry": 0.0}}}, "ground_state": {"method": "r²SCAN+rVV10", "program": "dft", "energy_above_hull_meV_per_atom": 15, "magnetic_order": "none"}, "run_times": {"this_property": ["r²SCAN+rVV10 single point with electric field gradients (4 atoms, 392 k-points): 8 s on 4 vCPUs (AMD EPYC)."]}}